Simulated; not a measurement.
{"formula": "Sr2InSnN", "space_group": "P2_1/m", "property": "Bader charges", "method": {"name": "r²SCAN+rVV10, with Bader's analysis of the density", "program": "our DFT code", "known_error": "In our tests on over 100 crystals, our DFT code's and VASP's mean charges of an element differed by 0.01 e in the median, and by about 0.3 e at most, in perchlorates, where our DFT code's match a calculation with all the electrons."}, "notes": ["A Bader charge is not an oxidation state: in a salt it's usually smaller, and in an alloy it also counts how the atoms share the space.", "Our own script averages the atoms' charges, and gives any maximum of the density on a bond between two like atoms of a non-metal or metalloid to those atoms.", "Electrons between the atoms, as in an electride, count as an atom's unless the density has a maximum there.", "The values leave out spin–orbit coupling."], "caution": "The crystal's structure or ground state is in some doubt; see the notes after the results.", "structure": {"cell": {"a": 7.392, "b": 4.355, "c": 8.838, "beta": 107.87}, "sites": [["Sr", "2e", 0.1777, 0.25, 0.3669], ["Sr", "2e", 0.1856, 0.25, 0.9649], ["In", "2e", 0.542, 0.25, 0.7557], ["Sn", "2e", 0.6945, 0.25, 0.3049], ["N", "2e", 0.8412, 0.25, 0.8341]], "relaxed_in": "r²SCAN+rVV10", "starting_structure": "a calculated one from the Open Quantum Materials Database"}, "values": {"mean_charges_e": {"Sr": 1.42, "In": 0.16, "Sn": -1.22, "N": -1.77}, "mean_basin_volumes_Å3": {"Sr": 20.6, "In": 27.3, "Sn": 45.9, "N": 21.1}}, "ground_state": {"method": "r²SCAN+rVV10", "program": "our DFT code", "energy_above_hull_meV_per_atom": 59, "magnetic_order": "none"}, "notes_on_the_results": {"notes": ["The remaining notes are on the crystal's structure and ground state.", "The ground state's bands, in r²SCAN+rVV10, touch or overlap only slightly, and that functional can close a real gap."]}, "run_times": {"this_property": ["Our DFT code, r²SCAN+rVV10 single point with Bader charges (10 atoms, 320 k-points): 15 s on 16 vCPUs (AMD EPYC)."]}}